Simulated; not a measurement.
{"formula": "TiVH4", "space_group": "P4/mmm", "property": "magnetic ground state among collinear orders", "method": {"name": "r²SCAN", "program": "dft", "known_error": "On metals of V to Ni other than oxides and halides in our tests, it told rightly whether a magnet has a net moment or is an antiferromagnet in 82 of 96, made strong magnets' net moments 14% too large on average, and gave moments to 13 of 22 that have no magnetic order. Its competing phases and elements may have used any of our builds. Put on one zero, their energies agreed within 0.13 meV per atom in nine of ten, but about one magnetic run in fifty ended in another state."}, "notes": ["The moments are spins alone, and a site's is that within a sphere whose radius is about 0.4 of its atom's shortest bond.", "The polarisation is averaged over about 0.1 eV.", "Moments that are too large can reverse the polarisation's sign, as they do in iron.", "In our tests r²SCAN made most magnetic metals' net moments too large, a few by over half. A weak moment can be several times too large, and even a large one may not be real."], "caution": "Some of these results are doubtful; see the notes after them.", "structure": {"cell": {"a": 3.082, "c": 4.333}, "sites": [["Ti", "1a", 0, 0, 0], ["V", "1d", 0.5, 0.5, 0.5], ["H", "4i", 0, 0.5, 0.2594]], "relaxed_in": "r²SCAN", "starting_structure": "a calculated one from the Alexandria database"}, "values": {"magnetic_order": "ferromagnetic", "kind_of_order_is_decided_in_this_method": true, "net_moment_μB_per_formula_unit": 1.75, "magnetisation_T": 0.5, "site_moments_μB": {"Ti": -0.07, "V": 1.34}, "spin_polarisation_at_fermi_level_percent": 4, "list_of_orders": [{"order": "parallel spins", "energy_meV_per_magnetic_atom": 0}, {"order": "spins opposed in none of the V–V pairs at 3.09 Å and half at 4.33 Å", "energy_meV_per_magnetic_atom": 30}, {"order": "spins opposed in none of the V–V pairs at 3.09 Å and all at 4.33 Å (1.0 μB on V)", "energy_meV_per_magnetic_atom": 76}, {"order": "spins opposed in half of the V–V pairs at 3.09 Å and none at 4.33 Å (1.0 μB on V)", "energy_meV_per_magnetic_atom": 100}, {"order": "spins opposed in all of the V–V pairs at 3.09 Å and all at 4.33 Å (1.0 μB on V)", "energy_meV_per_magnetic_atom": 126}]}, "ground_state": {"method": "r²SCAN", "program": "dft", "energy_above_hull_meV_per_atom": 2}, "notes_on_the_results": {"notes": ["By their coarse meshes of k-points, the list's energies can be several meV off.", "This is the lowest state found from eight collinear starts. The list's distances and energies, per V, are from rougher runs with fewer k-points, on the structure relaxed from parallel spins. With the two compared states relaxed and with the full k-points, the best other state of short period (spins opposed in none of the pairs at 3.09 Å and all at 4.33 Å) lies 51 meV per V higher. An order that turns over less often, as with two layers up and two down, or unevenly, as with one spin in four, lies closer to parallel spins, at +25 meV per V with the full k-points, but isn't counted as the best other state. The list leaves out further states, from +129 up.", "The best other state, which lay at +76 meV per V in the rougher runs, has relaxed into a structure that differs from the ground state's by a strain of up to 1.5%. A start with parallel spins that is relaxed from there reaches no clearly lower form."]}}